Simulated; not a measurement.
{"formula": "TlTaS3", "space_group": "Pnma", "property": "point defect", "of": {"defect": "interstitial S"}, "method": {"name": "r²SCAN supercell at one k-point, searched from several starting structures in PBEsol, corrected for its size, and set against HSE06's band edges", "program": "VASP 6.6.1, with our DFT code for the band edges and the permittivity, and pydefect 0.10.1 for the correction"}, "notes": ["Charges from +4 to −2 were calculated, in a supercell of 60 atoms whose images lie 10.0 Å apart. There, at one mean-value k-point, away from Γ, VASP relaxed 23 defect structures with PBEsol, and then, with r²SCAN, the best at each charge that the defect held. A relaxation stops, often at its first step in the second functional, once it is predicted to gain under 4 meV more in the first or 8 meV in the second, and that gain is counted. One that runs out of steps may have up to 50 meV left. The size correction (after Kumagai and Oba) uses a static permittivity of 20 to over 200 by axis."], "caution": "Some of these results are doubtful; see the notes after them.", "values": {"host_band_gap_eV": 1.09, "stable_charges": [4, 3, 2, 0], "further_charges_may_be_stable": true, "transition_levels": [{"charges": "+4/+3", "above_valence_band_eV": 0.39, "below_conduction_band_eV": 0.71}, {"charges": "+3/+2", "above_valence_band_eV": 0.41, "below_conduction_band_eV": 0.68}, {"charges": "+2/0", "above_valence_band_eV": 0.76, "below_conduction_band_eV": 0.34}], "formation_energy_with_fermi_level_at_valence_band_top_eV": {"+4": -1.15, "+3": -0.77, "+2": -0.35, "+1": 0.66, "0": 1.16}, "formation_energy_with_fermi_level_in_mid_gap_eV": 0.74, "growth_for_these_energies": {"favours_the_defect": "most", "chemical_potentials_from_elements_at_0_K_eV": {"S": 0.0}, "in_equilibrium_with": ["solid TlTaS₅ (structure by analogy)"]}, "opposite_growth": {"chemical_potentials_from_elements_at_0_K_eV": {"S": -0.39}, "in_equilibrium_with": ["solid TlTa₃S₆ (structure by analogy)", "solid Tl₃TaS₄ (structure by analogy)"], "adds_to_formation_energy_eV": 0.38}, "unpaired_electrons": {"+4": 0, "+3": 1, "+2": 0, "0": 0}, "capture_of_a_carrier": {"charge_before": 1, "captures": "electron", "zero_phonon_line_eV": 0.6, "relaxation_energy_eV": 0.54, "mean_phonon_energy_meV": 30, "huang_rhys_factor": 18.2, "classical_barrier_to_nonradiative_capture_eV": 0.0, "emission_peak_if_radiative_eV": null, "emission_width_at_300_K_eV": null}}, "structure": {"cell": {"a": 9.34, "b": 3.519, "c": 14.456}, "sites": [["Tl", "4c", 0.0253, 0.25, 0.1726], ["Ta", "4c", 0.3389, 0.25, 0.9305], ["S", "4c", 0.2461, 0.25, 0.7875], ["S", "4c", 0.3082, 0.25, 0.5], ["S", "4c", 0.479, 0.25, 0.0982]], "relaxed_in": "r²SCAN", "starting_structure": "a measured one from the Crystallography Open Database"}, "ground_state": {"method": "r²SCAN", "program": "our DFT code", "energy_above_hull_meV_per_atom": 0, "magnetic_order": "none"}, "notes_on_the_results": {"notes": ["Aligned by the mean electrostatic potential, HSE06's valence-band top lies 0.21 eV below r²SCAN's, and its conduction-band bottom 0.16 eV above r²SCAN's, whose gap is 0.73 eV with the supercell's settings. These values leave out spin–orbit coupling, which hardly changes the ground state's gap. Unless it is said below, a deep level stays put while those edges move, so its depth changes by that edge's shift.", "The level (+2/0) takes more than one electron at once (negative U), and there the charge +1 lies 0.26 eV higher.", "At a charge of 0, it has 1 S at 2.01 Å, and one Tl atom has moved 1.0 Å away from it. At a charge of +2, it has 2 S at 2.04 to 2.07 Å, and one Tl atom has moved 1.0 Å away from it. At a charge of +3, with one unpaired electron and 39% of the atoms' spin on two S, it has 2 S at 2.02 Å, and one Tl atom has moved 1.1 Å away from it. At a charge of +4, it has 2 S at 1.99 to 2.11 Å, and one S atom has moved 1.4 Å off its site.", "At a charge of +1 the defect can capture an electron from the conduction-band bottom, which frees 0.60 eV. The atoms then move, by 5.8 amu^½ Å in mass-weighted distance, and give 0.54 eV to phonons, so the emission peaks at 0.05 eV. Of that relaxation, 0.16 eV is the correction for the cell's size, mostly for the ions' polarisation beyond it. The motion and its forces are only those within the cell. By the forces that set off that motion, the phonons' mean energy is 30 meV, and so the Huang–Rhys factor is 18. That makes the band 0.30 eV wide at half its height in the cold, and 0.42 eV at 300 K. The two states' parabolas cross 0.00 eV up, which is the classical barrier to capture without light. Any error in HSE06's gap passes into these energies. This capture is at the level (+1/0), 0.50 eV above the valence-band top and 0.60 eV below the conduction-band bottom. That isn't among the levels above, since the state at a charge of +1 misses being stable by 0.26 eV where it comes nearest. In that state, with one unpaired electron and 74% of the atoms' spin on three S, it has 1 S at 1.96 Å, and one Tl atom has moved 1.1 Å away from it. Stiff modes rule the phonons' mean energy, so the Huang–Rhys factor is a lower bound. By these energies so much of what the capture frees goes to phonons that it would hardly give light, so its peak and width are only for information. In our tests in GaN, this method's emission peaks were 0.15 to 0.9 eV too low.", "The search stops at a charge of +4, though the defect has more electrons to lose. So a level may be missing, and the formation energy too high where the Fermi level is low.", "With the Fermi level at the valence-band top, the formation energy is 4.45 eV at a charge of −2. By these runs that charge is never stable, and in a larger cell the defect may not keep it.", "With the Fermi level less than 0.29 eV above the valence-band top its energy is below zero, so it would form until it had pushed the Fermi level back.", "The charge +3 is stable by only 0.01 eV, which is within this method's error, so it may not be stable at all. Each charge's spin was chosen at a k-point that splits degenerate levels, and in PBEsol unless another came close there, so a higher one may be the true one. Only its likeliest places were calculated, so a lower one may have been missed. Only the nearest neighbours are listed, so longer bonds may be left out.", "The remaining notes are on the crystal's structure and ground state.", "Without spin–orbit coupling, a narrow gap in r²SCAN of a compound of Sb, Te, Hg or Tl can be too wide as well as too narrow."], "on_the_method": {"known_error": "This sort of defect wasn't checked systematically, but donors' levels deeper than 0.1 eV were 0.4 eV from measured ones on average, and anion vacancies' 0.6 eV; formation energies were 0.5 eV off for Schottky and Frenkel pairs, nearly all in halides, and a like calculation of neutral oxygen vacancies was 0.8 eV off."}}, "run_times": {"this_property": ["Our DFT code, r²SCAN single point (20 atoms, 20 k-points): 9 s on 4 vCPUs (AMD EPYC).", "Our DFT code, r²SCAN single point (20 atoms, 84 k-points): 19 s on 4 vCPUs (AMD EPYC).", "Our DFT code, HSE06 single point with band energies (20 atoms, 32 k-points, bands at 3 k-points): 2.1 min on 32 vCPUs (AMD EPYC).", "Our DFT code, HSE06 single point (20 atoms, 32 k-points): 93 s on 32 vCPUs (AMD EPYC).", "Our DFT code, r²SCAN single point with band energies (20 atoms, 48 k-points, bands at 4 k-points): 17 s on 4 vCPUs (AMD EPYC).", "Our DFT code, r²SCAN DFPT Γ-point phonons, permittivity and Born charges with their ground state (20 atoms, 84 k-points, 384-point k-mesh for the density and further k-points of its own for the field's response): 4.6 min on 16 vCPUs (AMD EPYC).", "Our DFT code, r²SCAN DFPT Γ-point phonons with their ground state (20 atoms, 330 k-points): 4.2 min on 16 vCPUs (AMD EPYC).", "pydefect, finite-size charge corrections, 26 runs: 2 to 4 s each on 4 vCPUs, summing to 83 s.", "Its runs, timed or not, include those on the perfect crystal, and any on an element, but not those behind its hull of competing phases."]}}